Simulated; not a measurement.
{"fragment": "Ni(CH3)Cl", "formula": "NiCH3Cl", "face": "NiAl(100)", "about": "Part of a network of reactions for the thermal atomic layer deposition of NiAl on itself. The slab was cut from the crystal at rev-vdW-DF2's lattice (a = 2.881 Å), and is 8.6 Å thick, with its lowest 57% of atoms held and Al outermost. In rev-vdW-DF2 its surface energy is 26% above that of the lowest face that was tried, (110), at chemical potentials midway between those of the film's equilibria with its two neighbouring solids. In rev-vdW-DF2's tests of this slab with Cl, CO and an adatom, a finer k-mesh than the energies' moved an energy of adsorption by up to 0.02 eV (1.4%), a wider cell (where the site was the same) by 0.007 eV (0.4%), and more held layers by 0.03 eV (1.9%), where the percentages are of those energies' mean size.", "method": "Plane-wave PAW DFT. rev-vdW-DF2 made the structures and vibrations, from starts that learned potentials proposed, and r²SCAN+rVV10, optB88-vdW and RPBE are single points on those structures. optB88-vdW is close kin to rev-vdW-DF2, so their agreement shows little, and RPBE has no dispersion, so it binds large fragments too weakly. A star marks what is adsorbed. Each fragment is alone in its cell on a clean face, where a film that grows is crowded and rough. Energies are electronic, with no zero-point energy unless they say so. The slab is Al48Ni36, with its lowest 48 atoms held, in a cell of 1.00 nm² by 25 Å, with a dipole correction. Its k-mesh is 2×2 shifted for structures and 3×3 shifted for energies, which are extrapolated from a Gaussian smearing of 0.2 eV. Each energy had a search for lower electronic states. rev-vdW-DF2's also tested for a magnet, and the other methods have spin only where it found one. Free molecules and solids were relaxed in rev-vdW-DF2 too, in cells and meshes of their own, and each method has one cutoff for them and the slab. Atoms count as bonded within 1.22 times the sum of their covalent radii plus 0.1 Å, and hollows of different stacking aren't told apart. Wavenumbers are with the slab held still, so by the reduced mass the stretch of a bond to one of its atoms is too low, by up to about half where that atom is much the lighter.", "search": "The learned potential PET-MAD relaxed 112 starts, which were made by docking it at random sites. It then tried 64 changes to the lowest. Another learned potential relaxed 144 more starts. DFT relaxed 2 of the proposed structures.", "known_errors": ["Against 9 binding energies of H, O and small molecules on Ru, Rh and Ir, derived from measurements, the mean absolute error was 0.33 eV (29% of the mean size) in rev-vdW-DF2, 0.49 (43%) in r²SCAN+rVV10, 0.33 (29%) in optB88-vdW and 0.29 (25%) in RPBE. In rev-vdW-DF2, all of them were too strong. RPBE's error is mostly that of NH₃ and two alkanes, which it binds too weakly or not at all. In rev-vdW-DF2, 7 differences between them of over 0.2 eV (0.61 on average) were 25% off, and 100% had the right sign. So rev-vdW-DF2 missed our pass mark (0.2 eV and 25%, with differences under 50% off and 85% right in sign). Trends between faces are barely tested. No measured case had a halogen, a precursor or a large ligand, or was on Mo or a compound.", "In all 26 whole reactions that were checked against tabulated enthalpies (of metal halides, carbonyls and RuO₄), all four methods put the way from the gaseous precursor to the film too far uphill, by a mean 1.6 to 1.9 eV a molecule (47% to 57% of the mean size). Their spread doesn't show this error, and how it's shared among the steps is unknown.", "A random 75 early fragments were searched again, about three times as hard and from another seed. In rev-vdW-DF2 that found a state over 0.1 eV lower (3% of a mean formation energy) in 6 of them, by at most 0.8 eV. The larger ones among them had had about 50 to 65 starts on PET-MAD, where later ones have 112."], "first_starts_that_became_something_else_on_PET-MAD": {"NiCl* + CH3*": 1}, "formation_energy_eV": {"reaction": "Ni(solid) + CH4(g) + HCl(g) → Ni(CH3)Cl* + H2(g)", "rev-vdW-DF2": -2.33, "r²SCAN+rVV10": -2.45, "optB88-vdW": -2.45, "RPBE": -1.68, "range": "0.77 eV, 35% of their mean size (0.12 eV without RPBE)", "signs": "agree"}, "in_rev-vdW-DF2": {"bonded": "Ni to 4 Al and 1 Ni; C to 1 Al; Cl to 1 Al", "bonds_to_the_slab_Å": {"Ni1–Al(s)": [2.37, 2.37, 2.38, 2.46], "Ni1–Ni(s)": [2.73], "C2–Al(s)": [2.1], "Cl6–Al(s)": [2.28]}, "own_bonds_Å": {"Ni1–C2": 2.18, "C2–H3": 1.12, "C2–H4": 1.1, "C2–H5": 1.1, "Ni1–Cl6": 2.36}, "bader_charge_e": -2.46, "bader_charges_e": {"Ni1": -1.07, "C2": -0.66, "H3": 0.0, "H4": -0.0, "H5": 0.02, "Cl6": -0.75}, "work_function_eV": {"clean": 4.22, "with_it": 4.38}, "d_band_centre_of_the_bonded_atoms_when_clean_eV": -1.98, "largest_move_of_a_slab_atom_Å": 0.16, "poses_and_their_eV_above_it_on_the_structures_mesh": [["Ni to 4 Al and 1 Ni; C to 1 Al; Cl to 1 Al", 0.0], ["Ni to 4 Al and 1 Ni; C to 1 Al; Cl to 1 Al", 0.22]], "structure_Å": "Ni1 0.00 0.00 1.32; C2 -0.17 1.97 2.24; H3 0.28 1.16 2.87; H4 0.54 2.80 2.35; H5 -1.13 2.23 2.71; Cl6 -2.02 -0.68 2.32; Ni(s) -0.09 0.03 -1.40; Al(s) -0.42 2.02 0.16; Al(s) 1.95 0.34 0.03; Al(s) -2.06 -0.44 0.06; Al(s) 0.41 -1.97 0.05"}, "run_times": ["a search for a fragment's poses with the learned potential PET-MAD (90 atoms): 626 s on 16 vCPUs (Intel Xeon).", "relaxations with a learned potential, and not DFT (90 atoms): 18 s on one shared H100.", "rev-vdW-DF2 relaxation of a slab, 3 runs (84 to 90 atoms): 53 to 131 s each on 16 vCPUs (Intel Xeon).", "rev-vdW-DF2 single point on a slab, with a search for lower electronic states, 3 runs (84 to 90 atoms): 25 to 516 s each on 16 vCPUs (AMD EPYC, Intel Xeon).", "r²SCAN+rVV10 single point on a slab, with a search for lower electronic states, 2 runs (84 to 90 atoms): 106 to 214 s each on 16 vCPUs (AMD EPYC, Intel Xeon).", "optB88-vdW single point on a slab, with a search for lower electronic states, 2 runs (84 to 90 atoms): 37 to 56 s each on 16 vCPUs (AMD EPYC).", "RPBE single point on a slab, with a search for lower electronic states, 2 runs (84 to 90 atoms): 52 to 58 s each on 16 vCPUs (Intel Xeon).", "rev-vdW-DF2 force constants of an adsorbate by finite differences in the DFT code (90 atoms): 601 s on 16 vCPUs (AMD EPYC)."]}